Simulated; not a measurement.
{"formula": "ZrRu2Si2", "space_group": "I4/mmm", "property": "optical response and colour of a metal", "method": {"name": "r²SCAN", "program": "dft", "known_error": "In our tests on 21 metals, its reflectance near 633 nm missed the measured one by 4 percentage points in the median, but by 19 to 28 in copper, TiN and AuAl₂, and in an earlier test by 38 in VN."}, "notes": ["The spectrum is that of independent particles, without local fields or spin–orbit coupling. The free electrons' damping isn't calculated, but taken as 0.1 eV. The transitions between bands are smeared by 0.1 eV, and their lifetimes, which would smooth peaks and dips, are left out.", "A reflectance is a flat surface's at normal incidence, and the colour is that of its mirror reflection in daylight. They and ε are means over polarisations. The film is free-standing and has that mean ε, and the sunlight is AM1.5G. The sphere is far smaller than the wavelength, and a value for a range is a mean over photon energy. The dip is the lowest clear local minimum from 390 to 750 nm, and its place is only rough.", "The lowest plasmon is taken as the first energy at which ε₁ rises through zero with an ε₂ under 2, or under 5 if that zero is sharp. The strongest peak of energy loss can lie far higher. Over 8 eV ε₁ often grazes zero, so the plasmon can be many eV wide, and another zero could have counted. Its energy hasn't been tested against measurement."], "values": {"unscreened_plasma_energy_of_free_electrons_eV": 5.13, "least_unscreened_plasma_energy_over_polarisations_eV": 4.5, "polarisation_of_plasmon_and_onset": "along c", "lowest_plasmon_eV": 18.92, "interband_onset_eV": null, "reflectance_percent": {"450 nm": 46, "550 nm": 43, "633 nm": 44, "650 nm": 45}, "permittivity_at_633_nm": {"ε1": 4.9, "ε2": 13}, "dip_in_reflectance": {"wavelength_nm": 500, "reflectance_percent": 41}, "interband_ε2": {"0.5 eV": 29, "0.75 eV": 31, "1 eV": 27, "1.25 eV": 14, "1.5 eV": 13, "2 eV": 12, "3 eV": 12, "5 eV": 9.6}, "colour_CIELAB": {"L*": 72, "a*": 2, "b*": -2, "C*": 3}, "sunlight_absorbed_by_an_opaque_piece_percent": 46, "daylight_through_a_10_nm_film_percent": 31, "width_of_hyperbolic_range_eV": 0.0, "absorption_of_a_small_sphere_in_water_um2_per_um3": {"400 to 700 nm": 15, "700 to 1350 nm": 6.8}, "mean_interband_ε2_from_800_to_2500_nm": 23}, "structure": {"cell": {"a": 4.078, "c": 9.329}, "sites": [["Zr", "2a", 0, 0, 0], ["Ru", "4d", 0, 0.5, 0.25], ["Si", "4e", 0, 0, 0.3732]], "relaxed_in": "r²SCAN", "starting_structure": "a calculated one from the Open Quantum Materials Database"}, "ground_state": {"method": "r²SCAN", "program": "dft", "energy_above_hull_meV_per_atom": 26, "magnetic_order": "none"}, "notes_on_the_results": {"notes": ["The free electrons' plasma energy is 5.13 eV (4.5 across c and 6.2 along c). The plasmon is given for light polarised along c, where the crystal conducts best. That polarisation's ε₁ first rises through zero at 2.12 eV, but with an ε₂ of 8.0 that is too damped to count as a plasmon. The lowest zero that is sharp, or has little loss, is the plasmon at 18.92 eV.", "Up to 8 eV, the mean ε₂ of the transitions between bands has local peaks of 31 at 0.8 eV, 16 at 2.8 eV and 11 at 5.2 eV. For light polarised along c, the ε₂ of the transitions between bands is already over 1 at 0.3 eV, the lowest energy that is looked at, so no onset is given. A clear window, in which it stays under 1 just above the plasmon, is looked for only where the plasmon lies under 5 eV.", "At 633 nm, by axis, ε is 8.7 + 15i across c and −2.6 + 8.4i along c. Depending on the polarisation, it reflects 43% across c and 47% along c, a contrast of 4 points.", "Between 0.5 and 5 eV, a small sphere of it in water absorbs with its most prominent peak at 4.56 eV, where its cross-section for each volume is 44 μm² per μm³ and ε is −0.47 + 7.5i for the polarisation that absorbs most. The sphere's plasmon needs ε₁ near −3.5 and a small ε₂.", "From 1.18 eV to 2.11 eV, ε₁ is negative for one polarisation and positive for another, and that is the widest of several such stretches. But to count as hyperbolic it has to be larger in size than ε₂ in both, and no such range is 0.05 eV wide. Within that stretch it comes nearest at 1.85 eV, where ε is 7.2 + 15i across c and −4.5 + 8.8i along c."]}, "run_times": {"this_property": ["r²SCAN single point with independent-particle optics (5 atoms, 864 k-points, 67 bands, k·p interpolation between the k-points): 49 s on 4 vCPUs (AMD EPYC)."]}}